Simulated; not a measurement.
{"formula": "MnNi2Pt", "space_group": "P4/mmm", "property": "orbital make-up of the electronic states", "method": {"name": "r²SCAN, with Löwdin's projections of the states", "program": "our DFT code", "known_error": "In our tests on 61 crystals, our DFT code and VASP agreed within 0.05 eV on a centre and 1 point on a share nine times in ten, but another choice of orbitals often changes a share by 10 to 60% of itself, and typically moves a centre by 0.1 eV, or by 0.3 for an early metal's d and 0.7 for a metal's p."}, "notes": ["Our DFT code projects the states on free atoms' orbitals, made orthogonal by Löwdin's method, and our own script averages over energy, so counts and shares are approximate.", "A shell's centre is the mean energy of the middle 80% of its filled states, over all its element's atoms, and its marks are the means around their 10% and 90% points. Its count includes its share of the bonds, so a formally empty shell has one too.", "Energies are from the Fermi level, and states are counted down to −12 eV. A shell may have gaps between its marks, so its centre is a mean and needn't be a level. Weight in a distant band can pull a mark far out, and the centre too.", "Densities of states are of both spins, and are converged to about 5%, except beside narrow peaks and in dips. Those at the Fermi level are averaged over about 0.1 eV, so beside a steep edge they take in its tail.", "The rest of the states lies in shells that aren't named, such as most elements' outer s, or in no orbital, as between the atoms. Most metals' empty p shells aren't projected on, so their neighbours' counts and shares take in part of that weight.", "These states are calculated without spin–orbit coupling, which would split Pt 5d.", "The remaining notes are on the crystal's structure and ground state.", "r²SCAN can give a metal moments that are too large, or that the real one lacks, and can choose the wrong order."], "values": {"filled_shells": {"Mn 3d": {"electrons_per_atom": 5.6, "centre_eV": -2.59, "lower_mark_eV": -4.9, "upper_mark_eV": -0.7}, "Ni 3d": {"electrons_per_atom": 8.8, "centre_eV": -1.92, "lower_mark_eV": -4.1, "upper_mark_eV": -0.7}, "Pt 5d": {"electrons_per_atom": 9.1, "centre_eV": -3.74, "lower_mark_eV": -5.5, "upper_mark_eV": -1.0}}, "states_at_the_fermi_level_per_eV_per_atom": 0.47, "mean_states_per_eV_per_atom_in_ranges_from_the_fermi_level": {"−1.5 to 0 eV": 1.79, "−0.3 to 0 eV": 0.58, "0 to 0.3 eV": 0.46, "0 to 1.5 eV": 0.36}, "shares_at_the_fermi_level_percent": {"Ni 3d": 51, "Pt 5d": 15, "Mn 3d": 14, "the rest": 20}, "states_at_the_fermi_level_per_eV_per_atom_of_its_element": {"Mn 3d": 0.27, "Ni 3d": 0.48, "Pt 5d": 0.28}}, "structure": {"cell": {"a": 3.692, "c": 3.682}, "sites": [["Mn", "1a", 0, 0, 0], ["Ni", "2e", 0, 0.5, 0.5], ["Pt", "1c", 0.5, 0.5, 0]], "relaxed_in": "r²SCAN", "starting_structure": "a calculated one from the Open Quantum Materials Database"}, "ground_state": {"method": "r²SCAN", "program": "our DFT code", "energy_above_hull_meV_per_atom": 22, "magnetic_order": "ferromagnetic"}, "notes_on_the_results": {"notes": ["Within 1.5 eV of the Fermi level the density of states, per eV and atom and averaged over about 0.1 eV, is highest (2.55) at −0.95 eV. Within 1.5 eV of the Fermi level it is lowest (0.16) at +1.20 eV."]}, "run_times": {"this_property": ["Our DFT code, r²SCAN single point with density of states (4 atoms, 10×10×10 k-mesh, 18×18×18 k-mesh for the density of states, spin-polarised): 59 s on 4 vCPUs (AMD EPYC)."]}}